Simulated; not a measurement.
{"formula": "Ce3EuO4Br4", "space_group": "P4mm", "property": "Mössbauer parameters", "of": {"nucleus": "151Eu"}, "method": {"name": "r²SCAN+rVV10", "program": "dft", "known_error": "In our tests its isomer shifts missed 26 measured ones by 1.3 mm/s on average, of a range of 14."}, "notes": ["The parameters are for atoms at rest. Velocities are for the γ ray of 21.54 keV. The coupling is eQVzz, for the ground level's tabulated quadrupole moment Q of +903 mb (Stone, IAEA, INDC(NDS)-0833, 2021).", "The isomer shift is against EuF₃, from the density at the nucleus by a straight line that is fitted to the measured shifts of 26 sites. It spreads the shifts of Eu(II) about half as widely again as they are measured. For Eu(III) it has held only in oxides and a fluoride. Beside Cl and Br, r²SCAN left that ion partly divalent, and its shift 4 mm/s too low. We haven't compared this nucleus's calculated couplings with measured ones.", "Spin–orbit coupling is left out, which can move the gradients at and beside Ce and Eu. In our tests it moved some heavy elements' by next to nothing, and Bi's in Bi₂Se₃ by over half.", "The gradients are those of the magnetic state, whose order, uneven filling of the orbitals or slight distortion can give a site a gradient or an asymmetry that the structure's symmetry forbids.", "In a metal, Eu that is really trivalent or of intermediate valence can come out too nearly divalent, with a shift that is several mm/s too low.", "The remaining notes are on the crystal's structure and ground state.", "r²SCAN leaves the 4f electron of trivalent Ce at the Fermi level, which can make an insulator a metal. A partly filled 4f shell has several states in r²SCAN, and a calculation can end in one that is up to 0.1 eV per atom above the lowest. r²SCAN puts Eu's filled 4f levels too high, which narrows the gap of a compound of divalent Eu or closes it, and its volume can be 5% too small. It also binds trivalent Eu too weakly, by about 0.6 eV for each Eu atom beyond its usual error, in our test against measurement.", "Without a U, r²SCAN+rVV10 can turn an insulating oxide or halide with moments into a metal.", "r²SCAN+rVV10 can give a metal moments that are too large, or that the real one lacks, and can choose the wrong order."], "caution": "The crystal's structure or ground state is in some doubt; see the notes after the results.", "structure": {"cell": {"a": 4.056, "c": 14.866}, "sites": [["Ce", "1a", 0, 0, 0], ["Ce", "1a", 0, 0, 0.4921], ["Ce", "1b", 0.5, 0.5, 0.6539], ["Eu", "1b", 0.5, 0.5, 0.1552], ["O", "2c", 0.5, 0, 0.0695], ["O", "2c", 0.5, 0, 0.5728], ["Br", "1a", 0, 0, 0.2525], ["Br", "1a", 0, 0, 0.7505], ["Br", "1b", 0.5, 0.5, 0.3947], ["Br", "1b", 0.5, 0.5, 0.8901]], "relaxed_in": "r²SCAN+rVV10", "starting_structure": "a calculated one, made by putting other elements into a structure from the Materials Project or the Crystallography Open Database and relaxing it with the learned potential PET-OMat"}, "values": {"sites": {"Eu": {"isomer_shift_mm_per_s": -6.5, "quadrupole_coupling_mm_per_s": null}}}, "ground_state": {"method": "r²SCAN+rVV10", "program": "dft", "energy_above_hull_meV_per_atom": 0, "magnetic_order": "antiferromagnetic"}, "notes_on_the_results": {"notes": ["At Eu the calculation gives a quadrupole coupling eQVzz of +11.94 mm/s, from Vzz = +9.50 along c and η = 0.05, with Vzz in 10²¹ V/m².", "No quadrupole coupling is given as a value, since the f shell isn't half full, and this calculation can't be relied on for which of its orbitals are filled.", "No hyperfine field is given, since in our tests at Eu and Gd its contact part was 3 to 8 times the whole measured field.", "The remaining notes are on the crystal's structure and ground state.", "The crystal's strongest bonds, judged by their lengths, formed layers before its relaxation, and now form a three-dimensional network.", "Its Eu has a moment of about 6 μB, which marks it as trivalent, or nearly so. The real trivalent ion has no moment in its ground state, since its orbital moment, which is left out here, cancels its spin. r²SCAN+rVV10 also puts its one empty majority-spin 4f level at or just above the Fermi level, which closes any real gap or makes it far too narrow.", "The ground state's Fermi level lies less than 0.1 eV below a gap of about 0.5 eV, with 2 holes between them for every 24 atoms."]}, "run_times": {"this_property": ["r²SCAN+rVV10 single point with electric field gradients, with its SCF unconverged (24 atoms, 396 k-points, spin-polarised): 22 min on 16 vCPUs (Intel Xeon).", "r²SCAN+rVV10 single point with electric field gradients (24 atoms, 396 k-points, spin-polarised): 28 min on 32 vCPUs (AMD EPYC).", "r²SCAN+rVV10 single point with electric field gradients (24 atoms, 200 k-points, spin-polarised): 46 min on 16 vCPUs (Intel Xeon).", "Together these used 33 vCPU-hours."]}}